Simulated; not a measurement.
{"formula": "KInAl2Cl8", "space_group": "R-3", "property": "refractive index and optical absorption", "method": {"name": "r²SCAN+rVV10 by independent particles, moved to HSE06's gap, without excitons, local fields, phonons or spin–orbit coupling", "program": "dft", "known_error": "In our tests on 54 crystals with direct gaps over 1.2 eV, it missed the refractive index measured below the gap by 3% on average, while Abbe numbers were about a quarter too high, and absorption near the edge was often only half the measured."}, "notes": ["The onsets rest on HSE06's gap, which is too narrow in such halides, and leave out excitons, which lower a real edge and so take back part of that error. In our tests on five, that gap lay from 1.5 eV under the measured edge of absorption to 0.3 above it.", "Coordinates of k are in the reciprocal axes of the conventional cell.", "The remaining notes are on the crystal's structure and ground state.", "The gap of a halide in r²SCAN+rVV10 is typically 25 to 35% too narrow, by our tests."], "structure": {"cell": {"a": 6.7, "c": 26}, "sites": [["K", "3a", 0, 0, 0], ["In", "3b", 0, 0, 0.5], ["Al", "6c", 0, 0, 0.2607], ["Cl", "6c", 0, 0, 0.3429], ["Cl", "18f", -0.0011, 0.4155, 0.4338]], "relaxed_in": "r²SCAN+rVV10", "starting_structure": "a calculated one from the Alexandria database"}, "values": {"refractive_index_at_long_wavelengths": 1.72, "electronic_permittivity": 2.95, "refractive_index_at_589_nm": 1.75, "refractive_index_at_589_nm_by_polarisation": {"across c": 1.75, "along c": 1.74}, "birefringence_at_long_wavelengths": 0.007, "birefringence_at_589_nm": 0.008, "abbe_number": 32, "onset_of_direct_absorption_at_1_per_μm_eV": 5.21, "onset_above_band_gap_eV": 0.04, "onset_of_direct_absorption_at_10_per_μm_eV": 5.54, "direct_absorption_at_589_nm_per_μm": 0, "efficiency_of_an_ideal_solar_cell_0.5_μm_thick_by_direct_absorption_percent": 0.0}, "ground_state": {"method": "r²SCAN+rVV10", "program": "dft", "energy_above_hull_meV_per_atom": 15, "magnetic_order": "none"}, "notes_on_the_results": {"notes": ["Every transition is moved up by 0.64 eV, which makes the least direct gap 5.20 eV, as in HSE06. The band gap in HSE06 is 5.17 eV, and without phonons nothing is absorbed between the two.", "The transition across r²SCAN+rVV10's least direct gap, at the zone-boundary point k = (0, 0, 1.5), is allowed: its Kane energy 2|p|²/m is 1.80 eV, as a mean over polarisations (0.00 across c and 5.4 along c).", "Some polarisation reaches 1 per μm at 5.20 eV, and at 5.52 eV all of them do, a spread of 0.32 eV. By axis, it is first reached at 5.52 eV across c and 5.20 eV along c.", "Up to 12 eV, the mean ε₂, smoothed by 0.1 eV, has peaks of 4.8 at 5.8 eV, 2.0 at 7.5 eV and 4.4 at 10.9 eV."]}, "run_times": {"this_property": ["HSE06 single point with band energies (12 atoms, 25 k-points, bands at 4 k-points): 18 s on 16 vCPUs (Intel Xeon).", "r²SCAN+rVV10 single point with independent-particle optics (12 atoms, 81 k-points, 103 bands, k·p interpolation between the k-points): 49 s on 4 vCPUs (Intel Xeon).", "r²SCAN+rVV10 single point with independent-particle optics (12 atoms, 81 k-points, 1 k-point for the optics, 34 empty bands): 54 s on 4 vCPUs (Intel Xeon).", "Together these used 12 vCPU-minutes."]}}